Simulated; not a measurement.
{"formula": "CoCrF5", "space_group": "Immm", "property": "surface energy and band edges", "of": {"face": "(1 0 1)", "termination": "half a plane of CrF2, with F at 0.83 Å beneath it as cut"}, "method": {"name": "r²SCAN+U (U = 2.3 eV on Co and 1 eV on Cr) on a slab", "program": "dft"}, "notes": ["The cut leaves half of one plane on each side, and a face that ends in a whole plane can have very different values.", "The cut breaks 7.5 Co–F (2.21 to 2.22 Å) and 7.5 Cr–F (1.85 to 1.90 Å) bonds per nm², for the two new faces together.", "The slab is bare and stoichiometric. A learned potential (PET-OMat) chose its cut and starting positions, from which r²SCAN+U relaxed it, with its middle held.", "The remaining notes are on the crystal's structure and ground state.", "In our tests on five chlorides and bromides, the gap in r²SCAN with a U was up to 1.5 eV too narrow. We have tested no fluoride, whose gap may be several eV too narrow.", "r²SCAN+U can choose the wrong magnetic order, or give one to a crystal that really has none."], "caution": "Some of these results are doubtful; see the notes after them.", "values": {"surface_energy_J_per_m2": null, "ionisation_energy_eV": null, "electron_affinity_eV": null}, "structure": {"cell": {"a": 3.707, "b": 6.271, "c": 7.643}, "sites": [["Co", "2a", 0, 0, 0], ["Cr", "2c", 0.5, 0.5, 0], ["F", "2d", 0.5, 0, 0.5], ["F", "4h", 0, 0.306, 0.5], ["F", "4i", 0, 0, 0.2513]], "relaxed_in": "r²SCAN+U (U = 2.3 eV on Co and 1 eV on Cr)", "starting_structure": "a calculated one from the Alexandria database", "slab": {"atoms": 56, "thickness_A": 13.3, "surface_cell": {"a": 5.28, "b": 10.32, "gamma": 102.2}}}, "ground_state": {"method": "r²SCAN+U", "program": "dft", "energy_above_hull_meV_per_atom": 68, "magnetic_order": "antiferromagnetic"}, "notes_on_the_results": {"notes": ["More than 3.5 Å below the face, neighbouring atoms move 0.5 Å against each other as the slab relaxes, so it may no longer be a piece of this crystal. So its figures are unreliable, and none is given as a value.", "In the slab, the orbitals that have a U started from the crystal's own filling. The free atoms were slightly shaken. Some or all of the outer Co and Cr ions ended in another filling than the crystal's. The outer ions' other fillings weren't searched, and one may lie lower.", "The remaining notes are on the crystal's structure and ground state.", "Another structure of this formula, one built by analogy in space group C2/c, lies 7 meV per atom below the crystal."], "on_the_method": {"known_error": "None applies, since it gives no value."}}, "run_times": {"this_property": ["The learned potential PET-OMat, first guess at the structure, which DFT may not use (14 atoms): 11 s on 4 vCPUs (AMD EPYC).", "The learned potential PET-OMat, screening and relaxations of candidate slabs, 5 runs: from 96 s (at most 96 atoms, 1 face) to 11 min (at most 96 atoms, 12 faces) on 16 vCPUs (AMD EPYC), summing to 22 min.", "r²SCAN+U relaxation in a fixed cell, 10 runs (spin-polarised): from 52 s (14 atoms, 64 k-points, 7 steps) to 28 min (70 atoms, 9 k-points, cell with vacuum, 24 steps) on 16 vCPUs (Intel Xeon), summing to 1.9 h.", "r²SCAN+U single point, 3 runs (14 atoms, spin-polarised): from 20 s (63 k-points) to 25 s (64 k-points) on 4 vCPUs (Intel Xeon), summing to 67 s.", "r²SCAN+U single point, 12 runs (spin-polarised): from 69 s (56 atoms, 9 k-points, cell with vacuum) to 41 min (84 atoms, 66 k-points, cell with vacuum) on 16 vCPUs (Intel Xeon), summing to 77 min.", "r²SCAN+U single point (84 atoms, 66 k-points, spin-polarised, cell with vacuum): 27 min on 32 vCPUs (Intel Xeon).", "r²SCAN+U single point with band energies, 3 runs (9 k-points, bands at 20 k-points, spin-polarised, cell with vacuum): from 5.1 min (70 atoms) to 6.2 min (84 atoms) on 16 vCPUs (Intel Xeon), summing to 17 min.", "r²SCAN+U single point with band energies (14 atoms, 45 k-points, bands at 1 k-point, spin-polarised): 14 s on 4 vCPUs (Intel Xeon).", "HSE06 single point with band energies (14 atoms, 45 k-points, bands at 4 k-points, spin-polarised): 40 s on 16 vCPUs (Intel Xeon).", "HSE06 single point, with its SCF unconverged (56 atoms, 4 k-points, spin-polarised, cell with vacuum): 7.4 min on 16 vCPUs (AMD EPYC).", "HSE06 single point (56 atoms, 4 k-points, spin-polarised, cell with vacuum): 3.0 h on 16 vCPUs (Intel Xeon).", "Together these used 125 vCPU-hours.", "These runs were for 6 cuts of its faces together."]}}